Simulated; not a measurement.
{"formula": "Mo3Al", "space_group": "Pm-3n", "property": "relaxed structure and ground state", "method": {"name": "PBE0", "program": "dft", "in_general": "The crystal is relaxed with density functional theory in a plane-wave PAW code, using PBE0, a hybrid functional with a quarter of exact exchange, with spin. DFT starts from a learned potential's guess (PET-MAD or PET-OMat) where that lies near the starting structure, and from the starting structure too where the guess goes far. A few collinear magnetic orders are tried wherever a moment survives, and the relaxation keeps the starting symmetry unless such an order lowers it. All this is at 0 K, for perfectly ordered crystals, without zero-point energy, spin–orbit coupling, a Hubbard U or long-range dispersion forces. Here r²SCAN relaxes each crystal first and searches its magnetic orders. PBE0 then relaxes it again on a coarser k-mesh, and its energy is corrected to the usual mesh by the change that r²SCAN shows between the two. In HSE06, where we tested it, that leaves an error of about 2 meV per atom in an insulator, and up to 20 in a metal. Where both functionals give a crystal no moments and a gap of over 0.15 eV, and r²SCAN shows that the coarser mesh displaces its structure, that is corrected in the same way."}, "notes": ["PBE0 began from r²SCAN's result, and ran on a coarser k-mesh. Its energy is corrected to the usual mesh by the change that r²SCAN shows between the two, which in a metal leaves it uncertain by 5 to 20 meV per atom."], "structure": {"cell": {"a": 4.921}, "sites": [["Mo", "6c", 0.25, 0, 0.5], ["Al", "2a", 0, 0, 0]], "relaxed_in": "PBE0", "starting_structure": "a calculated one from the Materials Project", "before_relaxation": {"space_group": "Pm-3n", "cell": {"a": 4.951}, "sites": [["Mo", "6c", 0.25, 0, 0.5], ["Al", "2a", 0, 0, 0]]}}, "values": {"volume_Å3_per_atom": 14.9, "density_g_per_cm3": 8.77, "formation_energy_eV_per_atom": -0.259, "band_gap_eV": 0.0, "magnetic_order": "none"}, "notes_on_the_results": {"notes": ["Relaxed Mo₃Al: space group Pm-3n, 8 atoms in the primitive cell, 14.90 Å³ per atom, 8.77 g/cm³", "Neighbours: Mo has 10 Mo (2 at 2.46 and 8 at 3.01 Å) and 4 Al at 2.75 Å. Al has 12 Mo at 2.75 Å [icosahedron].", "Formation energy: −0.259 eV per atom, from bcc Mo (space group Im-3m) and fcc Al (space group Fm-3m).", "Magnetism: no moments. No lower state with moments came from a search in r²SCAN, or from a start with high spins in PBE0.", "r²SCAN had relaxed the crystal to 15.12 Å³ per atom.", "Band gap (PBE0): none, so it is a metal."]}, "run_times": {"this_calculation": ["r²SCAN single point, 7 runs (8 atoms): from 4 s (256 k-points, light settings) to 11 s (686 k-points) on 4 vCPUs, summing to 46 s.", "r²SCAN relaxation (8 atoms, 500 k-points, 5 steps): 7 s on 4 vCPUs (AMD EPYC).", "PBE0 single point, 3 runs (8 atoms, 5×5×5 k-mesh): from 36 s to 73 s (spin-polarised) on 16 vCPUs, summing to 2.5 min.", "PBE0 relaxation (8 atoms, 5×5×5 k-mesh, 5 steps): 90 s on 16 vCPUs (Intel Xeon).", "Together these used 67 vCPU-minutes."]}}